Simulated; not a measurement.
{"formula": "YMg3Cu2", "space_group": "P6_3/mmc", "property": "optical response and colour of a metal", "method": {"name": "r²SCAN", "program": "dft", "known_error": "In our tests on 21 metals, its reflectance near 633 nm missed the measured one by 4 percentage points in the median, but by 19 to 28 in copper, TiN and AuAl₂, and in an earlier test by 38 in VN."}, "notes": ["The spectrum is that of independent particles, without local fields or spin–orbit coupling. The free electrons' damping isn't calculated, but taken as 0.1 eV. The transitions between bands are smeared by 0.1 eV, and their lifetimes, which would smooth peaks and dips, are left out.", "A reflectance is a flat surface's at normal incidence, and the colour is that of its mirror reflection in daylight. They and ε are means over polarisations. The film is free-standing and has that mean ε, and the sunlight is AM1.5G. The sphere is far smaller than the wavelength, and a value for a range is a mean over photon energy. The dip is the lowest clear local minimum from 390 to 750 nm, and its place is only rough.", "r²SCAN puts the filled d bands of Cu too high, so any transitions from them begin too low, in a true metal by some tenths of an eV.", "The lowest plasmon is taken as the first energy at which ε₁ rises through zero with an ε₂ under 2, or under 5 if that zero is sharp. The strongest peak of energy loss can lie far higher. Over 8 eV ε₁ often grazes zero, so the plasmon can be many eV wide, and another zero could have counted. Its energy hasn't been tested against measurement."], "structure": {"cell": {"a": 4.598, "c": 12.744}, "sites": [["Y", "2b", 0, 0, 0.25], ["Mg", "2a", 0, 0, 0], ["Mg", "4f", "1/3", "2/3", 0.088], ["Cu", "4f", "1/3", "2/3", 0.6378]], "relaxed_in": "r²SCAN", "starting_structure": "a calculated one from the Alexandria database"}, "values": {"unscreened_plasma_energy_of_free_electrons_eV": 4.34, "polarisation_of_plasmon_and_onset": "none, as they are those of the mean ε", "lowest_plasmon_eV": 11.97, "interband_onset_eV": null, "reflectance_percent": {"450 nm": 66, "550 nm": 54, "633 nm": 67, "650 nm": 69}, "permittivity_at_633_nm": {"ε1": -10, "ε2": 11}, "dip_in_reflectance": {"wavelength_nm": 520, "reflectance_percent": 52}, "interband_ε2": {"0.5 eV": 80, "0.75 eV": 45, "1 eV": 53, "1.25 eV": 35, "1.5 eV": 19, "2 eV": 11, "3 eV": 7.8, "5 eV": 4.6}, "plasmonic_quality_−ε1/ε2_at_633_nm": 0.89, "colour_CIELAB": {"L*": 80, "a*": 10, "b*": -7, "C*": 12}, "sunlight_absorbed_by_an_opaque_piece_percent": 31, "daylight_through_a_10_nm_film_percent": 34, "width_of_hyperbolic_range_eV": 0.0, "absorption_of_a_small_sphere_in_water_um2_per_um3": {"400 to 700 nm": 20, "700 to 1350 nm": 3.8}, "mean_interband_ε2_from_800_to_2500_nm": 44}, "ground_state": {"method": "r²SCAN", "program": "dft", "energy_above_hull_meV_per_atom": 74, "magnetic_order": "none"}, "notes_on_the_results": {"notes": ["The free electrons' plasma energy is 4.34 eV (4.3 across c and 4.4 along c). With the transitions between bands, the lowest plasmon lies at 11.97 eV, where the mean ε₁ rises through zero and ε₂, with the free electrons' part, is 0.42.", "Up to 8 eV, the mean ε₂ of the transitions between bands has a local peak of 16 at 2.6 eV. It is already over 1 at 0.3 eV, the lowest energy that is looked at, so no onset is given. A clear window, in which it stays under 1 just above the plasmon, is looked for only where the plasmon lies under 5 eV.", "At 633 nm, depending on the polarisation, it reflects 65% across c and 70% along c, a contrast of 5 points.", "Between 0.5 and 5 eV, a small sphere of it in water absorbs with its most prominent peak at 2.08 eV, where its cross-section for each volume is 20 μm² per μm³ and ε is −4.4 + 8.9i for the polarisation that absorbs most. By 5 eV that cross-section has risen further, to 117. The sphere's plasmon needs ε₁ near −3.5 and a small ε₂.", "From 2.37 eV to 2.51 eV, ε₁ is negative for one polarisation and positive for another. But to count as hyperbolic it has to be larger in size than ε₂ in both, and no such range is 0.05 eV wide. Within that stretch it comes nearest at 2.44 eV, where ε is 1.2 + 14i across c and −10 + 13i along c."]}, "run_times": {"this_property": ["r²SCAN single point with independent-particle optics (12 atoms, 400 k-points, 159 bands, k·p interpolation between the k-points): 3.3 min on 4 vCPUs (Intel Xeon)."]}}